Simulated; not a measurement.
{"formula": "C3H7NNiO7", "space_group": "P2_12_12_1", "property": "relaxed structure and formation energy", "method": {"name": "r²SCAN+U+rVV10 (U = 2.4 eV on Ni)", "program": "dft", "known_error": "On molecular and organic crystals with hydrogen in our tests, none with a Hubbard U, it put 14 formation energies 0.1 eV per atom below their measured enthalpies, and made volumes 5% too small, on average. Its competing phases and elements may have used any of our builds. Put on one zero, their energies agreed within 0.13 meV per atom in nine of ten, but about one magnetic run in fifty ended in another state."}, "notes": ["The hull is built from a list of measured and predicted phases of these elements, in the same method. Most of those were relaxed by a learned potential and then loosely by DFT, which in a few left the potential's cell as it was.", "The energies of the metals with a U, and of O₂, F₂ and Cl₂, each have a shift that is fitted to measured formation enthalpies.", "The formation energy leaves out zero-point energy, which matters with so much hydrogen, and in our tests those of compounds rich in N–H bonds lay 0.06 to 0.19 eV per atom below their measured enthalpies.", "An organic compound can lie far above the hull and still keep, since its bonds change only over high barriers.", "The groups are judged by their atoms' distances, and leave out bonds to metals.", "A label such as H1 counts that element's sites, in the structure's order.", "The formation energy is relative to N₂ molecules, H₂ molecules, Ni's fitted energy, graphite and O₂'s fitted energy.", "Our list of phases has no other structure of this formula, so none was compared.", "In our tests on oxides of divalent Mn or Ni, the gap in r²SCAN with a U was mostly too narrow, by up to 1.8 eV.", "r²SCAN+U+rVV10 can choose the wrong magnetic order, or give one to a crystal that really has none."], "structure": {"cell": {"a": 7.549, "b": 7.829, "c": 12.498}, "sites": [["N", "4a", 0.0304, 0.067, 0.2489], ["H", "4a", 0.0212, 0.564, 0.3275], ["H", "4a", 0.0661, 0.6117, 0.1974], ["H", "4a", 0.0848, 0.1857, 0.7293], ["H", "4a", 0.1418, 0.1438, 0.2502], ["H", "4a", 0.1232, 0.3083, 0.0402], ["H", "4a", 0.1663, 0.9068, 0.3365], ["H", "4a", 0.224, 0.2023, 0.4748], ["Ni", "4a", 0.0436, 0.4914, 0.5796], ["C", "4a", 0.0505, 0.7331, 0.7565], ["C", "4a", 0.1814, 0.7616, 0.0376], ["C", "4a", 0.2174, 0.2702, 0.9776], ["O", "4a", 0.0349, 0.836, 0.0425], ["O", "4a", 0.0777, 0.8992, 0.2766], ["O", "4a", 0.103, 0.8605, 0.8094], ["O", "4a", 0.146, 0.659, 0.6888], ["O", "4a", 0.1511, 0.6365, 0.4589], ["O", "4a", 0.1877, 0.1327, 0.9278], ["O", "4a", 0.2273, 0.6443, 0.1015]], "relaxed_in": "r²SCAN+U+rVV10 (U = 2.4 eV on Ni)", "before_relaxation": {"source": "a measured one from the Crystallography Open Database", "space_group": "P2_12_12_1", "cell": {"a": 7.622, "b": 7.781, "c": 12.728}, "sites": [["N", "4a", 0.0288, 0.0722, 0.2484], ["H", "4a", 0.0205, 0.5675, 0.3149], ["H", "4a", 0.0458, 0.6199, 0.2063], ["H", "4a", 0.0604, 0.1964, 0.7324], ["H", "4a", 0.1262, 0.1351, 0.2453], ["H", "4a", 0.1443, 0.2995, 0.0308], ["H", "4a", 0.1702, 0.9063, 0.305], ["H", "4a", 0.2444, 0.2213, 0.4782], ["Ni", "4a", 0.041, 0.4925, 0.581], ["C", "4a", 0.0535, 0.7354, 0.7569], ["C", "4a", 0.1829, 0.7578, 0.0355], ["C", "4a", 0.2205, 0.2698, 0.9767], ["O", "4a", 0.0431, 0.8387, 0.0399], ["O", "4a", 0.07, 0.9076, 0.2816], ["O", "4a", 0.1053, 0.8605, 0.8096], ["O", "4a", 0.147, 0.6587, 0.69], ["O", "4a", 0.1487, 0.6367, 0.4614], ["O", "4a", 0.1855, 0.1382, 0.9236], ["O", "4a", 0.2349, 0.6491, 0.1023]]}}, "values": {"formation_energy_eV_per_atom": -0.864, "energy_above_hull_meV_per_atom": 217, "band_gap_eV": 4.51, "gap_is_direct": false, "least_direct_gap_eV": 4.56, "density_g_per_cm3": 2.05, "volume_Å3_per_atom": 9.72, "magnetic_order": "antiferromagnetic", "kind_of_order_is_decided_in_this_method": true, "net_moment_μB_per_formula_unit": 0.0, "covalent_groups_of_non_metals_per_formula_unit": {"H4NO": 1, "CHO2": 3}, "dimensions_of_bonding": 3, "is_polar": false, "nearest_neighbours_Å": {"H–O": 1.01, "N–H": 1.03, "H–C": 1.1, "C–O": 1.25, "Ni–O": 2.04}, "neighbours": {"N": "3 H (2 at 1.03 and 1 at 1.05 Å) and 1 O at 1.40 Å", "H1": "1 N at 1.03 Å, facing 1 O at 1.99 Å (N–H···O 160°)", "H2": "1 N at 1.05 Å, facing 1 O at 1.73 Å (N–H···O 169°)", "H3, H5 and H7": "1 C at 1.10 Å", "H4": "1 N at 1.03 Å, facing 1 O at 2.06 Å (N–H···O 139°)", "H6": "1 O at 1.01 Å, facing 1 O at 1.62 Å (O–H···O 165°)", "Ni": "6 O at 2.04 to 2.07 Å [NiO₆ octahedron, angles 81 to 96°]", "C1, C2 and C3": "1 H at 1.10 Å and 2 O at 1.25 to 1.27 Å (O–C–O 123°)", "O1, O3, O4, O5, O6 and O7": "1 C at 1.25 to 1.27 Å and 1 Ni at 2.04 to 2.07 Å (C–O–Ni 120 to 129°)", "O2": "1 H at 1.01 Å and 1 N at 1.40 Å"}, "lowest_mixture_of_other_formulas": [{"formula": "NH4HCO3", "space_group": "Pccn", "share_of_atoms": 0.526, "formation_energy_eV_per_atom": -0.981, "structure_is_from": "the Materials Project"}, {"formula": "NiCO3", "space_group": "R-3c", "share_of_atoms": 0.263, "formation_energy_eV_per_atom": -1.495, "structure_is_from": "the Materials Project"}, {"formula": "H2O", "space_group": "R-3", "share_of_atoms": 0.158, "formation_energy_eV_per_atom": -1.085, "structure_is_from": "the Materials Project"}, {"formula": "C", "share_of_atoms": 0.053}], "energy_above_that_mixture_meV_per_atom": 217}, "measured": ["Measured at an unlisted temperature: a = 7.622 Å, b = 7.781 Å and c = 12.728 Å (Liu et al., Inorganic Chemistry, 2012; COD 4331347). The relaxed volume is 2.1% smaller. In the measured cell, the relaxed fractional coordinates put every atom but H within 0.11 Å of its measured place, and every H within 0.41 Å. A measured place of H is often rough, above all where it was found with X-rays, which hardly see H and put it too near the atom that it is bonded to.", "Measured: volume 9.93 Å³/atom (293 K, diffraction)."], "notes_on_the_results": {"notes": ["DFT reaches this structure both by itself and after a learned potential has taken the relaxation's first steps. No distortion of lower symmetry was looked for, except any that an order of spins or orbitals brings, so the crystal may be unstable against one.", "The relaxed crystal is itself among the listed phases, one from the Materials Project, and the Materials Project or the COD lists a sample in its space group.", "Occupations of the d shells' natural orbitals, out of 1 for each spin, with U = 2.4 eV on Ni: Ni, majority 1.00 × 5 and minority 0.99 × 3, 0.14, 0.13.", "The band gap is indirect, from a point near k = (0.22, 0.11, 0) to the zone-boundary point k = (0.5, 0.5, 0). The least direct gap lies at the zone-boundary point k = (0, 0.5, 0). Here k is in the reciprocal axes of the conventional cell."]}, "run_times": {"relaxation_and_ground_state": ["The learned potential PET-OMat, first guess at the structure, which DFT may not use (76 atoms): 25 s on 4 vCPUs (AMD EPYC).", "r²SCAN+U+rVV10 single point, 17 runs: from 11 s (76 atoms, 8 k-points, spin-polarised, light settings) to 85 s (152 atoms, 9 k-points, spin-polarised, light settings) on 16 vCPUs, summing to 10 min.", "r²SCAN+U+rVV10 relaxation, 4 runs (76 atoms, spin-polarised): from 67 s (8 k-points, 10 steps) to 3.1 min (18 k-points, 13 steps) on 16 vCPUs (Intel Xeon), summing to 8.1 min.", "r²SCAN+U+rVV10 single point with band energies, 2 runs (76 atoms, 75 k-points, spin-polarised): 2.8 min (bands at 48 k-points) and 3.8 min (bands at 42 k-points) on 16 vCPUs (Intel Xeon).", "Together these used 6.6 vCPU-hours."]}}